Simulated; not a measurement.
{"formula": "Rb3NaZn2F8", "space_group": "P-3m1", "property": "band gap", "method": {"name": "HSE06, without phonons or spin–orbit coupling, but for the values that name the coupling", "program": "dft"}, "structure": {"cell": {"a": 5.986, "c": 7.81}, "sites": [["Rb", "1a", 0, 0, 0], ["Rb", "2d", "1/3", "2/3", 0.3649], ["Na", "1b", 0, 0, 0.5], ["Zn", "2d", "1/3", "2/3", 0.7925], ["F", "2d", "1/3", "2/3", 0.029], ["F", "6i", 0.1689, 0.8311, 0.6824]], "relaxed_in": "r²SCAN", "starting_structure": "a calculated one from the Alexandria database"}, "values": {"band_gap_eV": 7.16, "gap_type": "direct", "valence_top_at": "Γ", "conduction_bottom_at": "Γ", "least_direct_gap_eV": 7.16, "band_gap_with_spin_orbit_eV": 7.15}, "ground_state": {"method": "r²SCAN", "program": "dft", "energy_above_hull_meV_per_atom": 61, "band_gap_eV": 5.58, "magnetic_order": "none"}, "notes_on_the_results": {"notes": ["The gap with spin–orbit coupling is HSE06's, less the 0.01 eV that the coupling takes from the gap in r²SCAN on this structure."], "on_the_method": {"known_error": "In our tests on 19 halides to which it gave over 6 eV, HSE06 was 2 eV narrower than the measured gap on average."}}, "run_times": {"this_property": ["HSE06 single point with band energies (14 atoms, 36 k-points, bands at 3 k-points): 27 s on 16 vCPUs (Intel Xeon).", "r²SCAN+SOC single point with band energies (14 atoms, 36 k-points, with a search for the band edges over many further k-points): 13 s on 16 vCPUs (Intel Xeon).", "Together these used 11 vCPU-minutes.", "Of these, the runs added for a study of the band edges with spin–orbit coupling (methods run: r²SCAN+SOC) used 3.5 vCPU-minutes.", "A calculation may also rest on runs that weren't added for it."]}}